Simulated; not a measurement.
{"material": "amorphous SiO₂/largely crystalline HfO₂ with an oxide layer of 50% Gd and 50% Sm", "family": "dipole layers between amorphous silica and largely crystalline hafnia", "design": {"dopant": "Sm", "codopant": "Gd", "share": 50}, "added_cations_1e14_per_cm2": {"Gd": 3.63, "Sm": 3.63}, "method": "Learned potentials made this structure. NEP89 quenched the two films, and PET-MAD relaxed them, and then, with every mass set to 25 u, melted the middle of the stack at 5000 K, held it at 3200 K for 4.5 ps, cooled it to 1400 K in 9 ps and then to 100 K, and relaxed it. r²SCAN in VASP at 420 eV (PAW, Γ point, dipole correction) then relaxed it for up to 12 steps, towards 0.12 eV/Å. Atoms tagged 0 stayed where the potentials put them, and those tagged 2 moved as one body. A threshold shift is the vacuum step of a blank, which is the same stack with a layer of HfO₂, less this stack's. The learned potential is poor for open 4f shells, so it melted Y in place of Gd, and only the DFT relaxation tells the two apart. There Gd is trivalent, with its 4f electrons held in the core, so their levels are left out of the gap. The learned potential is poor for open 4f shells, so it melted Y in place of Sm, and only the DFT relaxation tells the two apart. There Sm is trivalent, with its 4f electrons held in the core, so their levels are left out of the gap. Our DFT code has no PAW file of Eu, Gd or Yb with 4f in the core, so VASP calculated these cells. The undoped ones are our DFT code's.", "check_against_measurements": "This method missed its check: for six elements, differences between mean shifts were 0.32 V off, where 0.25 was allowed and predicting no change gives 0.44. That supports a large change's direction, and not its size. The other quantities are unchecked. Measured with Gd alone, in other stacks: about −0.35 V from a cap of unknown dose, though +0.11 V without the gate's silicon overlayer (Caraveo-Frescas et al., Applied Physics Letters, 2012). No measured shift was compared for Sm.", "limits": "There is no silicon channel, gate metal or fixed charge, and the layer was put at the interface by hand. The potentials have no explicit long-range electrostatics. PET-MAD's energies favour large dipoles more than r²SCAN's do, so it probably exaggerates differences between layers. The slab's free faces can set its gap. The melt's height is fixed by an assumed volume for each oxide, which the added thickness mostly repeats.", "note": "This is one small glass. Its step scatters from glass to glass by 0.6 to 1.2 V, depending on the layer, so only the mean of many is a prediction. A state's shares are of its weight inside VASP's PAW spheres, and another division would give other shares.", "caution": "Some of these results are doubtful; see the notes after them.", "zero_of_the_shifts": "The blank only adds HfO₂ to HfO₂, which should shift nothing, yet its vacuum step lies 0.26 ± 0.05 V from that of the stack with no layer, for an unknown cause. So the zero of these shifts is unsure by about that much, and those from the blank were mostly more negative than the measured ones.", "threshold_shift_of_all_cells_V": {"mean": -0.564, "standard_error": 0.083, "cells": 127, "mean_from_the_stack_with_no_layer": -0.296}, "r2SCAN": {"vacuum_step_hafnia_less_silica_eV": 1.56, "slab_gap_eV": 2.118, "highest_filled_state_shares": {"O": 0.95, "Si": 0.0, "Hf": 0.04, "Sm": 0.0, "Gd": 0.0}, "lowest_empty_state_shares": {"O": 0.61, "Si": 0.39, "Hf": 0.0, "Sm": 0.0, "Gd": 0.0}, "threshold_shift_V": -3.153, "largest_force_left_eV_per_angstrom": 0.191, "dopants": {"Gd": {"effective_coordination_number": 5.31, "oxygen_bond_angstrom": 2.284, "share_of_its_oxygens_on_Si": 0.52, "share_of_its_oxygens_on_Hf": 0.57}, "Sm": {"effective_coordination_number": 5.19, "oxygen_bond_angstrom": 2.306, "share_of_its_oxygens_on_Si": 0.59, "share_of_its_oxygens_on_Hf": 0.41}}, "Si_O_Si_bridges": 39, "oxygens_on_one_Si": 17, "O_O_bonds": 0}, "structure_from_the_learned_potentials": {"cell_angstrom": [10.5, 10.5, 29.0], "elements": "O O O Si O Si O Si O O O Si Si O Si O Si O O Si O O O Si Si O O O Si Si O Si O Si O Si O Si O Si O O Si O Si O O O O Si O O O O O O O O O O Si O Si O Si O O O O O Si O O O O O Hf O Hf Hf Hf Hf O O O O Hf O O Hf O O Hf O O Hf O O Hf O O O Hf O O O O Hf O Hf Hf O O O Hf O Hf O Hf O Hf O O Hf O O O O O O O O O O Hf Hf O Hf O Hf O O Hf O O O Sm O Gd O Gd O O O Gd O Sm O O Gd O O Sm Sm", "tags": "00010110010111000001011011011100011010101001101101001010110000110101000111112111221121212222221222112111212122122211121211122221211211212212211211111111111111111111", "positions_angstrom": [[5.747, 2.725, 7.496], [1.735, 3.892, 5.527], [0.318, 4.396, 7.674], [6.468, 2.79, 8.987], [6.294, 5.914, 7.356], [6.28, 3.782, 11.954], [6.311, 9.906, 13.767], [0.259, 4.372, 6.046], [9.318, 0.576, 5.266], [6.886, 2.493, 12.787], [5.131, 6.697, 5.26], [0.655, 0.271, 10.905], [10.425, 5.545, 8.769], [8.301, 1.212, 14.624], [8.843, 1.992, 5.926], [10.344, 5.91, 5.643], [7.461, 5.685, 8.458], [9.013, 8.357, 5.905], [1.593, 8.544, 7.63], [6.434, 10.386, 10.314], [6.5, 4.325, 5.305], [5.777, 9.159, 9.427], [0.024, 0.305, 12.397], [5.953, 2.95, 5.907], [1.576, 8.267, 9.232], [9.172, 6.872, 12.031], [3.918, 0.04, 8.492], [9.594, 5.121, 10.044], [10.489, 4.605, 15.534], [4.304, 8.968, 8.818], [9.634, 3.344, 5.436], [9.035, 6.769, 6.107], [1.346, 0.962, 8.298], [2.983, 8.549, 14.505], [4.899, 4.184, 12.624], [6.416, 5.857, 5.727], [0.749, 9.23, 10.212], [2.049, 9.017, 6.147], [6.764, 1.236, 9.362], [10.226, 0.905, 8.329], [7.453, 6.495, 9.845], [4.352, 7.884, 7.599], [3.193, 3.701, 6.255], [0.921, 6.722, 9.123], [8.441, 5.9, 11.041], [0.735, 9.336, 5.29], [3.119, 8.309, 9.742], [7.526, 4.783, 11.765], [9.304, 1.963, 7.495], [4.921, 10.194, 13.007], [8.743, 6.346, 7.68], [9.842, 10.011, 7.602], [3.66, 7.152, 14.986], [4.4, 3.028, 5.342], [7.727, 9.903, 11.047], [3.531, 5.275, 6.736], [5.708, 3.262, 10.407], [1.388, 8.338, 14.297], [7.236, 1.981, 5.591], [2.794, 10.474, 6.254], [9.833, 9.723, 6.002], [7.792, 6.409, 5.152], [7.142, 2.324, 14.415], [3.843, 8.981, 13.141], [3.943, 6.858, 6.362], [10.012, 0.994, 9.918], [7.516, 4.09, 8.775], [0.089, 4.049, 17.06], [2.828, 7.73, 5.549], [3.059, 2.506, 7.377], [2.815, 0.906, 7.607], [5.213, 0.235, 11.42], [3.361, 0.566, 19.135], [2.074, 1.006, 11.021], [10.338, 7.535, 17.347], [8.951, 0.386, 19.957], [0.45, 5.624, 23.418], [0.123, 1.982, 18.32], [6.157, 3.616, 16.813], [7.616, 9.225, 19.748], [2.201, 8.289, 22.313], [7.449, 5.625, 23.418], [0.746, 9.601, 18.724], [9.507, 5.729, 18.954], [7.451, 6.877, 21.834], [6.418, 0.284, 19.179], [9.2, 8.288, 22.316], [1.571, 5.686, 19.321], [7.448, 4.153, 22.03], [5.697, 3.037, 22.32], [0.449, 9.404, 22.03], [9.198, 4.477, 23.845], [7.451, 0.373, 23.424], [7.448, 1.626, 21.842], [5.793, 2.797, 20.178], [0.45, 0.372, 23.424], [5.704, 9.726, 23.845], [2.2, 4.475, 23.847], [0.43, 0.727, 19.757], [4.098, 7.598, 18.312], [7.452, 9.406, 22.026], [5.742, 8.518, 20.2], [9.55, 1.926, 16.505], [2.289, 3.379, 12.733], [5.694, 1.669, 23.796], [7.65, 8.29, 18.046], [2.198, 6.917, 23.785], [0.383, 7.469, 19.32], [5.699, 6.92, 23.787], [3.948, 5.625, 23.416], [4.026, 1.139, 15.81], [3.946, 4.152, 22.028], [9.198, 9.724, 23.848], [9.201, 1.667, 23.796], [0.21, 4.099, 19.118], [4.807, 4.729, 15.838], [4.646, 9.636, 18.782], [2.197, 1.665, 23.798], [8.423, 6.547, 17.26], [5.697, 4.479, 23.842], [3.908, 2.597, 19.415], [1.946, 2.909, 20.083], [9.228, 3.116, 20.209], [2.197, 3.034, 22.322], [0.449, 6.876, 21.832], [3.95, 6.877, 21.832], [2.202, 9.723, 23.843], [10.155, 3.219, 14.748], [9.202, 6.918, 23.79], [9.288, 8.227, 20.265], [2.198, 8.002, 20.228], [0.449, 1.625, 21.84], [9.001, 0.066, 16.965], [4.07, 4.624, 19.105], [9.198, 3.037, 22.321], [3.445, 6.375, 19.753], [3.946, 1.626, 21.84], [5.702, 8.289, 22.313], [2.83, 2.587, 15.264], [3.952, 0.372, 23.423], [3.954, 9.405, 22.029], [0.596, 0.976, 15.703], [7.574, 1.951, 19.641], [0.45, 4.152, 22.03], [9.293, 5.73, 15.521], [5.866, 1.829, 15.316], [5.185, 6.75, 16.535], [7.773, 2.541, 17.734], [3.694, 2.257, 11.687], [4.596, 2.342, 17.505], [7.288, 9.563, 16.03], [9.189, 8.891, 14.666], [7.476, 3.657, 15.232], [7.089, 7.4, 15.826], [0.401, 9.459, 16.395], [4.086, 1.008, 13.542], [3.272, 4.653, 14.315], [1.181, 5.391, 14.774], [5.205, 9.916, 16.898], [1.17, 1.879, 13.845], [6.81, 5.342, 17.594], [2.952, 9.854, 15.537], [10.171, 7.086, 13.989], [8.5, 10.14, 13.02]]}, "structure_after_r2SCAN": {"cell_angstrom": [10.5, 10.5, 29.0], "elements": "O O O Si O Si O Si O O O Si Si O Si O Si O O Si O O O Si Si O O O Si Si O Si O Si O Si O Si O Si O O Si O Si O O O O Si O O O O O O O O O O Si O Si O Si O O O O O Si O O O O O Hf O Hf Hf Hf Hf O O O O Hf O O Hf O O Hf O O Hf O O Hf O O O Hf O O O O Hf O Hf Hf O O O Hf O Hf O Hf O Hf O O Hf O O O O O O O O O O Hf Hf O Hf O Hf O O Hf O O O Sm O Gd O Gd O O O Gd O Sm O O Gd O O Sm Sm", "tags": "00010110010111000001011011011100011010101001101101001010110000110101000111112111221121212222221222112111212122122211121211122221211211212212211211111111111111111111", "positions_angstrom": [[5.747, 2.725, 7.496], [1.735, 3.892, 5.527], [0.318, 4.396, 7.674], [6.503, 2.759, 8.971], [6.294, 5.914, 7.356], [6.333, 3.637, 11.93], [6.313, 9.626, 13.582], [0.259, 4.372, 6.046], [9.318, 0.576, 5.266], [6.935, 2.276, 12.633], [5.131, 6.697, 5.26], [0.717, 0.205, 10.84], [10.471, 5.518, 8.81], [8.333, 1.037, 14.543], [8.843, 1.992, 5.926], [10.344, 5.91, 5.643], [7.461, 5.685, 8.458], [9.013, 8.357, 5.905], [1.593, 8.544, 7.63], [6.531, 10.308, 10.176], [6.5, 4.325, 5.305], [5.849, 9.129, 9.245], [0.137, 0.222, 12.334], [5.953, 2.95, 5.907], [1.611, 8.225, 9.227], [9.004, 6.905, 12.067], [3.918, 0.04, 8.492], [9.577, 5.175, 10.053], [10.543, 4.297, 15.618], [4.326, 8.974, 8.805], [9.634, 3.344, 5.436], [9.035, 6.769, 6.107], [1.346, 0.962, 8.298], [2.94, 8.328, 14.246], [4.962, 4.044, 12.595], [6.416, 5.857, 5.727], [0.715, 9.16, 10.156], [2.049, 9.017, 6.147], [6.827, 1.198, 9.266], [10.226, 0.905, 8.329], [7.397, 6.478, 9.846], [4.352, 7.884, 7.599], [3.193, 3.701, 6.255], [1.02, 6.658, 9.103], [8.37, 5.891, 11.059], [0.735, 9.336, 5.29], [3.152, 8.306, 9.734], [7.551, 4.672, 11.718], [9.304, 1.963, 7.495], [4.933, 9.981, 12.837], [8.743, 6.346, 7.68], [9.842, 10.011, 7.602], [3.734, 6.991, 14.731], [4.4, 3.028, 5.342], [7.872, 9.772, 10.762], [3.531, 5.275, 6.736], [5.739, 3.196, 10.361], [1.363, 7.978, 14.099], [7.236, 1.981, 5.591], [2.794, 10.474, 6.254], [9.833, 9.723, 6.002], [7.792, 6.409, 5.152], [7.155, 2.12, 14.291], [3.792, 8.814, 12.878], [3.943, 6.858, 6.362], [10.039, 0.977, 9.914], [7.516, 4.09, 8.775], [0.339, 3.686, 17.085], [2.828, 7.73, 5.549], [3.059, 2.506, 7.377], [2.815, 0.906, 7.607], [5.306, 0.062, 11.278], [3.406, 0.369, 18.842], [2.164, 0.866, 10.824], [10.3, 7.297, 17.194], [8.889, 0.097, 19.821], [0.439, 5.377, 23.189], [0.154, 1.663, 18.35], [6.159, 3.447, 16.65], [7.567, 8.958, 19.57], [2.19, 8.041, 22.084], [7.438, 5.378, 23.189], [0.775, 9.272, 18.596], [9.588, 5.448, 18.861], [7.439, 6.63, 21.605], [6.447, 0.013, 18.882], [9.188, 8.041, 22.087], [1.624, 5.449, 19.162], [7.436, 3.906, 21.801], [5.685, 2.79, 22.091], [0.437, 9.156, 21.801], [9.187, 4.23, 23.616], [7.44, 0.125, 23.195], [7.436, 1.379, 21.613], [5.802, 2.536, 19.955], [0.438, 0.124, 23.195], [5.693, 9.478, 23.616], [2.188, 4.228, 23.618], [0.338, 0.304, 19.693], [4.089, 7.399, 18.105], [7.441, 9.159, 21.798], [5.693, 8.308, 20.015], [9.655, 1.662, 16.548], [2.269, 3.225, 12.596], [5.683, 1.422, 23.567], [7.412, 7.981, 17.876], [2.186, 6.67, 23.556], [0.415, 7.181, 19.186], [5.688, 6.673, 23.559], [3.937, 5.378, 23.187], [4.066, 0.906, 15.684], [3.935, 3.904, 21.799], [9.186, 9.476, 23.619], [9.19, 1.42, 23.567], [0.308, 3.796, 19.113], [4.83, 4.608, 15.762], [4.646, 9.405, 18.56], [2.185, 1.418, 23.57], [8.461, 6.276, 17.31], [5.685, 4.232, 23.613], [3.93, 2.4, 19.209], [2.029, 2.773, 19.937], [9.17, 2.873, 20.017], [2.186, 2.787, 22.094], [0.438, 6.629, 21.604], [3.938, 6.63, 21.604], [2.19, 9.476, 23.614], [10.138, 2.957, 14.791], [9.19, 6.671, 23.561], [9.26, 7.968, 20.02], [2.224, 7.753, 20.037], [0.438, 1.378, 21.612], [9.095, -0.181, 16.955], [4.116, 4.404, 18.871], [9.186, 2.79, 22.093], [3.485, 6.142, 19.541], [3.935, 1.379, 21.612], [5.691, 8.041, 22.085], [2.917, 2.384, 15.134], [3.94, 0.125, 23.194], [3.943, 9.158, 21.8], [0.729, 0.801, 15.742], [7.562, 1.693, 19.434], [0.438, 3.904, 21.802], [9.241, 5.248, 15.732], [5.902, 1.549, 15.169], [5.368, 6.699, 16.327], [7.807, 2.327, 17.523], [3.744, 2.135, 11.622], [4.645, 2.142, 17.31], [7.4, 9.404, 15.936], [9.342, 8.926, 14.626], [7.314, 3.549, 14.97], [7.486, 7.181, 15.542], [0.57, 9.221, 16.275], [4.135, 0.803, 13.399], [3.263, 4.592, 14.229], [1.114, 5.172, 14.806], [5.165, 9.629, 16.654], [1.198, 1.704, 13.83], [6.818, 5.13, 17.472], [2.91, 9.646, 15.267], [9.862, 6.841, 14.205], [8.556, 9.958, 12.861]]}, "notes_on_the_results": {"known_limit": "Where our DFT code holds a lanthanide's 4f shell in the core, it uses pslibrary's PAW files with an added f projector. That projector was set by agreement with VASP, so a repeat in VASP isn't wholly independent. "}, "run_times": ["melt and quench of 2 cells with the learned potential PET-MAD, 64 runs (164 atoms): 3,923 to 6,856 s each on 4 vCPUs (AMD EPYC).", "r²SCAN relaxation in VASP, 127 runs (164 atoms): 1,276 to 7,498 s each on 16 vCPUs (AMD EPYC, Intel Xeon).", "HSE06 single point in VASP, 4 runs (164 atoms): 1,474 to 2,266 s each on 16 vCPUs (AMD EPYC)."]}